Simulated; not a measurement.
{"material": "amorphous Bi₆₂Ti₃₁Zn₇ oxide", "family": "optical oxide films and glasses", "design": {"base": "Bi", "second": "Zn", "second_percent": 7, "third": "Ti", "third_percent": 31, "fourth": null, "fourth_percent": 0}, "nominal_atomic_percent": {"Bi": 23.66, "O": 61.83, "Ti": 11.83, "Zn": 2.67}, "method": "The learned potential PET-MAD-S 1.6 cooled 6 melts of about 101 atoms (starting temperature 3500 to 3900 K) at 76 to 86 K/ps, with its pressure corrected to DFT's, to 45% of their starting temperature, and then to 300 K in a few ps. r²SCAN+rVV10 then relaxed each glass's atoms and volume at 0 K. Springs kept the hot anions from pairing. So fast a quench leaves more disorder than a real glass has, and the composition may really crystallise or unmix. VASP then calculated the cells in r²SCAN+rVV10 at one k-point, without spin. A cell counts as relaxed if no force is over 0.15 eV/Å. A learned potential proposes how the ions follow a strain or a field, and directions in which it slides are pinned. That can leave one cell's modulus a fifth too high. The moduli are Voigt's averages, an upper bound. Neighbours are counted within 1.32 times the cation's usual distance to its three nearest anions, and their means are over the cations. The mean bond length averages each kind of bond's median. The formation energy is from the elements' crystals and molecules, whose runs had their own cutoff and k-meshes, with no correction. The electrons' responses are plain r²SCAN's. The spectrum is of independent electrons on a finer mesh, with the empty bands raised by HSE06's shift. Tauc's line is fitted where α is 30,000 to 200,000 per cm, and no gap is given where it ends well below the cells' lowest transitions. The index is at 633 nm, from ε∞ in a finite field, with that spectrum's dispersion.", "check_against_measurements": {"summary": "Against measurements on dense films and bulk glasses of oxides and oxynitrides, this method's mean error, and its root-mean-square error in a change, were: density 1% low and 5% (45 cases); Young's modulus 18% low and 21% (29 cases); index 1% high and 3% (34 cases); dielectric constant κ 3% low and 37% (76 cases); Tauc gap 13% low and 23% (31 cases, and 1 with no value). Over amorphous materials of all sorts, they were 1% high and 2% for 50 bond lengths, and 1% high and 13% for 53 coordination numbers. No formation energy or thermal conductivity was compared.", "properties": {"density": {"bar": "met", "least_change_taken_as_resolved": "12%"}, "Young's modulus": {"bar": "missed, with an error in a change of 21% (23% among films), against a bar of 11% and 64% for predicting no change", "least_change_taken_as_resolved": "26%"}, "refractive index": {"bar": "missed, with an error in a change of 4.1% among films, against a bar of 3.5% and 19% for predicting no change", "least_change_taken_as_resolved": "7%"}, "dielectric constant κ": {"bar": "missed, with an error in a change of 37% (45% among films), against a bar of 15% and 90% for predicting no change", "least_change_taken_as_resolved": "57%"}, "Tauc gap": {"bar": "missed, with an error in a change of 23%, against a bar of 9% and 39% for predicting no change", "least_change_taken_as_resolved": "26%"}, "mean bond length": {"bar": "missed, with an error in a change of 2.7% among films, against a bar of 2% and 22% for predicting no change", "least_change_taken_as_resolved": "4%"}, "mean coordination number": {"bar": "missed, with an error in a change of 13% (15% among films), against a bar of 10% and 69% for predicting no change", "least_change_taken_as_resolved": "17%"}}}, "density_g_per_cm3": {"mean": 7.327, "standard_error": 0.097, "cells": 4}, "youngs_modulus_gpa": {"mean": 66.801, "standard_error": 6.598, "cells": 4}, "mean_coordination": {"mean": 5.338, "standard_error": 0.049, "cells": 4}, "mean_bond_length_angstrom": {"mean": 2.178, "standard_error": 0.005, "cells": 4}, "formation_energy_ev_per_atom": {"mean": -2.043, "standard_error": 0.005, "cells": 4}, "reuss_lower_bound_on_youngs_modulus_gpa": 62.233, "neighbours": {"Bi": {"O": {"number": 5.562, "median_distance_angstrom": 2.317}}, "O": {"Bi": {"number": 2.136, "median_distance_angstrom": 2.317}, "Ti": {"number": 0.98, "median_distance_angstrom": 1.91}, "Zn": {"number": 0.172, "median_distance_angstrom": 1.974}}, "Ti": {"O": {"number": 5.104, "median_distance_angstrom": 1.91}}, "Zn": {"O": {"number": 4.3, "median_distance_angstrom": 1.974}}}, "notes_on_the_results": {"remarks": ["Cell 1 gave no response to a field. Its Born charges missed their sum rule by over 0.1 e an atom, as a stalled run's can, and it is left out.", "Cell 3 gave no relaxation. The relaxation stalled.", "Cell 4 gave no response to a field. The electrons didn't reach self-consistency.", "Cell 5 gave no relaxation. The relaxation stalled.", "Cell 2's response to a field is kept, but is doubtful. ", "HSE06's highest filled and lowest empty levels at Γ, which may be a defect's, lie 3.61, 3.69, 3.72 eV apart in the cells. It puts the six levels on each side of the gap 0.85 eV further apart, on average, than r²SCAN does."]}, "run_times": ["melt and quench on the learned potential PET-MAD-S 1.6 (with VASP's single points, to correct its pressure), 6 runs (100 to 102 atoms): 5,431 to 8,345 s each on 4 vCPUs (AMD EPYC).", "r²SCAN+rVV10 relaxation in VASP, 6 runs (100 to 102 atoms): 1,578 to 20,137 s each on 16 vCPUs (AMD EPYC, Intel Xeon).", "r²SCAN response to a field in VASP, 2 runs (100 to 102 atoms): 1,846 to 5,727 s each on 16 vCPUs (AMD EPYC, Intel Xeon).", "a step, with no result, 2 runs: 3,168 to 3,882 s each on 16 vCPUs (AMD EPYC).", "r²SCAN+rVV10 elastic constants in VASP, 4 runs (100 to 102 atoms): 3,069 to 8,630 s each on 16 vCPUs (AMD EPYC).", "HSE06 levels in VASP, 3 runs (100 to 102 atoms): 366 to 423 s each on 16 vCPUs (AMD EPYC).", "r²SCAN optical spectrum in VASP, 3 runs (100 to 102 atoms): 943 to 1,550 s each on 16 vCPUs (AMD EPYC).", "r²SCAN+rVV10 force constants in VASP (100 atoms): 1,470 s on 16 vCPUs (AMD EPYC).", "r²SCAN response to a field in VASP, with no result: 6,857 s on 16 vCPUs (Intel Xeon)."]}